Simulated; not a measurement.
{"formula": "Li2TlLaO4", "space_group": "I-42m", "property": "relaxed structure and formation energy", "method": {"name": "r²SCAN", "program": "dft", "known_error": "On oxides and halides in our tests, it missed measured formation enthalpies by 0.07 eV per atom and volumes by 1% on average. Its competing phases and elements may have used any of our builds. Put on one zero, their energies agreed within 0.13 meV per atom in nine of ten, but about one magnetic run in fifty ended in another state."}, "notes": ["A learned potential took the relaxation's first steps, and DFT finished it. No distortion of lower symmetry was looked for, except any that an order of spins or orbitals brings, so the crystal may be unstable against one.", "The values with spin–orbit coupling rest on a further run, with no atom moved. All the others leave it out.", "The hull is built from a list of measured and predicted phases of these elements, in the same method. Most of those were relaxed by a learned potential and then loosely by DFT, which in a few left the potential's cell as it was.", "Without spin–orbit coupling, which lowers free atoms of Tl, Pb, Bi and Po, the cohesive energy is too high.", "Our list of phases has no other structure of this formula, so none was compared.", "The gap in r²SCAN is typically 20 to 30% too narrow, by our tests."], "values": {"formation_energy_eV_per_atom": -2.133, "energy_above_hull_meV_per_atom": 40, "cohesive_energy_eV_per_atom": 4.7, "band_gap_eV": 2.34, "gap_is_direct": false, "least_direct_gap_eV": 2.45, "density_g_per_cm3": 6.75, "volume_Å3_per_atom": 12.96, "magnetic_order": "none", "formation_energy_with_spin_orbit_eV_per_atom": -2.126, "band_gap_with_spin_orbit_eV": 2.35, "least_direct_gap_with_spin_orbit_eV": 2.41, "dimensions_of_bonding": 3, "is_polar": false, "nearest_neighbours_Å": {"Li–O": 2.01, "Tl–O": 2.16, "La–O": 2.38}, "neighbours": {"Li": "4 O at 2.01 Å [LiO₄, with angles of 94 and 149°]", "Tl": "4 O at 2.16 Å [TlO₄ tetrahedron]", "La": "8 O (4 at 2.38 and 4 at 2.91 Å) [distorted LaO₈ triangular dodecahedron]", "O": "2 Li at 2.01 Å, 1 Tl at 2.16 Å and 2 La at 2.38 and 2.91 Å"}, "shortest_distances_of_other_pairs_Å": {"Li–Tl": 3.24, "Li–La": 3.24, "Li–Li": 3.47, "Tl–La": 3.47}, "lowest_mixture_of_other_formulas": [{"formula": "Li5TlO4", "space_group": "P4_2/nmc", "share_of_atoms": 0.5, "formation_energy_eV_per_atom": -1.721, "structure_is_from": "the Materials Project"}, {"formula": "TlLaO3", "space_group": "P6_3/mmc", "share_of_atoms": 0.25, "formation_energy_eV_per_atom": -2.269, "structure_is_from": "our own calculations"}, {"formula": "TlLa3O6", "space_group": "Cmc2_1", "share_of_atoms": 0.25, "formation_energy_eV_per_atom": -2.979, "structure_is_from": "OQMD"}], "energy_above_that_mixture_meV_per_atom": 40}, "structure": {"cell": {"a": 5.464, "c": 6.944}, "sites": [["Li", "4d", 0, 0.5, 0.25], ["Tl", "2a", 0, 0, 0], ["La", "2b", 0, 0, 0.5], ["O", "8i", 0.2334, 0.2334, 0.1715]], "relaxed_in": "r²SCAN", "before_relaxation": {"source": "a calculated one from the Alexandria database", "space_group": "I-42m", "cell": {"a": 5.499, "c": 7.171}, "sites": [["Li", "4d", 0, 0.5, 0.25], ["Tl", "2a", 0, 0, 0], ["La", "2b", 0, 0, 0.5], ["O", "8i", 0.2371, 0.2371, 0.1642]]}}, "notes_on_the_results": {"notes": ["Through its 4 O, Li shares edges with 4 La, and corners with 4 Li (Li–O–Li 148°) and 4 Tl. Through its 4 O, Tl shares edges with 2 La, and corners with 8 Li and 4 La. Through its 8 O, La shares edges with 8 Li and 2 Tl, and corners with 4 Tl and 8 La.", "The formation energy is relative to bcc Li, hcp Tl, double hcp La and O₂ molecules.", "No moments survive from a start with parallel spins.", "The band gap is indirect, from the zone-boundary point k = (0, 0, 1) to Γ. The least direct gap lies at Γ. Here k is in the reciprocal axes of the conventional cell."]}, "run_times": {"relaxation_and_ground_state": ["The learned potential PET-MAD, first guess at the structure, which DFT may not use (8 atoms): 15 s on 4 vCPUs (AMD EPYC).", "r²SCAN single point, 3 runs (8 atoms): from 4 s (75 k-points) to 10 s (7×7×7 k-mesh) on 4 vCPUs (Intel Xeon), summing to 21 s.", "r²SCAN relaxation (8 atoms, 5×5×5 k-mesh, 7 steps): 6 s on 4 vCPUs (AMD EPYC).", "r²SCAN single point with band energies, 2 runs (8 atoms, 5×5×5 k-mesh): 3 s (bands at 6 k-points) and 10 s (bands at 60 k-points) on 4 vCPUs.", "r²SCAN+SOC single point with band energies (8 atoms, 75 k-points, bands at 9 k-points): 12 s on 4 vCPUs (Intel Xeon).", "Together these used 4.5 vCPU-minutes."]}}